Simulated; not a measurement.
{"formula": "BaZnTe2O7", "space_group": "Ama2", "property": "point defect", "of": {"defect": "F on O's site", "site": ["O", "8c", 0.0061, 0.3442, 0.8092]}, "method": {"name": "r²SCAN supercell at one k-point, searched from several starting structures in PBEsol, corrected for its size, and set against HSE06's band edges", "program": "VASP 6.6.1, with our DFT code for the band edges and the permittivity, and pydefect 0.10.1 for the correction"}, "notes": ["Only the nearest neighbours are listed, so longer bonds may be left out.", "The remaining notes are on the crystal's structure and ground state.", "The gap of an oxide of Zn, Cd, In or tetravalent Sn in r²SCAN is often half the real one."], "caution": "Some of these results are doubtful; see the notes after them.", "structure": {"cell": {"a": 5.56, "b": 15.405, "c": 7.323}, "sites": [["Ba", "4b", 0.25, 0.2105, 0], ["Zn", "4b", 0.25, 0.1152, 0.4838], ["Te", "4b", 0.25, 0.4223, 0.7385], ["Te", "4b", 0.25, 0.4266, 0.2547], ["O", "4a", 0, 0, 0.1287], ["O", "4b", 0.25, 0.3654, 0.4985], ["O", "4b", 0.25, 0.4841, 0.9669], ["O", "8c", 0.006, 0.1443, 0.6894], ["O", "8c", 0.0061, 0.3442, 0.8092]], "relaxed_in": "r²SCAN", "starting_structure": "a measured one from the Crystallography Open Database"}, "values": {"stable_charges": null, "transition_levels": null, "formation_energy_with_fermi_level_at_valence_band_top_eV": null, "formation_energy_with_fermi_level_in_mid_gap_eV": null}, "ground_state": {"method": "r²SCAN", "program": "our DFT code", "energy_above_hull_meV_per_atom": 0, "magnetic_order": "none"}, "notes_on_the_results": {"notes": ["Charges from +1 to −1 were calculated, in a supercell of 88 atoms whose images lie 10.2 Å apart. There, at one mean-value k-point, away from Γ, VASP relaxed 13 defect structures with PBEsol, and then, with r²SCAN, the best at each charge that the defect held. A relaxation stops, often at its first step in the second functional, once it is predicted to gain under 4 meV more in the first or 8 meV in the second, and that gain is counted. One that runs out of steps may have up to 50 meV left. The size correction (after Kumagai and Oba) uses a static permittivity of 9.3 to 19.0 by axis. Of three sites it is on the one that is lowest at a charge of +1, by 0.40 and 0.43 eV in PBEsol. Its other charges were started only there, and on another site its levels may differ. Of the five sites that O has, only three were calculated.", "The band edges are HSE06's, by our DFT code, 3.6 eV apart. Aligned by the mean electrostatic potential, HSE06's valence-band top lies 0.92 eV below r²SCAN's, and its conduction-band bottom 0.29 eV above r²SCAN's, whose gap is 2.36 eV with the supercell's settings. These values leave out spin–orbit coupling, which hardly changes the ground state's gap. Unless it is said below, a deep level stays put while those edges move, so its depth changes by that edge's shift.", "The defect's levels aren't settled, since at a charge of −1 a run didn't finish or didn't settle.", "The study goes on without counting those runs of the defect, so none of the numbers below is settled. As the Fermi level rises through the gap, the defect's charge goes from +1 to −1. (+1/−1) isn't settled: at a charge of 0, the search for a trapped electron found only one that has at most a quarter of its orbital on any one atom, and whose depth this method can't give. Such a carrier can still be a small polaron that one atom shares with its neighbours. By r²SCAN or r²SCAN+rVV10, with the self-interaction taken out, most that we examined had over two thirds of their orbital on seven atoms. Whatever that state's energy, the charges +1 and −1 cross 2.48 eV above the valence-band top and 1.09 eV below the conduction-band bottom, so the donor level is at least that deep. The charge of −1 may not be stable at all, since the state at a charge of 0 may lie lower.", "At a charge of +1, it has 1 Te at 2.04 Å and 1 Zn at 2.21 Å, where O had 1 Te at 1.89 Å and 1 Zn at 2.01 Å. At a charge of −1, it has 1 Zn at 2.07 Å and 1 Te at 2.47 Å, where O had 1 Te at 1.89 Å and 1 Zn at 2.01 Å, and lies 0.6 Å off the site.", "Formation energy, not settled: 0.20 eV with the Fermi level in mid-gap (−1.58 eV at the valence-band top and −0.20 eV at the conduction-band bottom), under the conditions of growth that favour the defect most, with chemical potentials, counted from the elements at 0 K, of −2.99 eV for F and −1.10 eV for O, in equilibrium with solid BaF₂ from the Materials Project, solid TeO₂ from the Materials Project and solid Zn₂Te₃O₈ from the Materials Project. Where the energy is below zero, the defect would form until it had moved the Fermi level.", "At a charge of −1 at least one starting structure didn't settle, or rearranged the whole cell, and is left out.", "These further numbers aren't settled. A state at a charge of 0 isn't counted, since a carrier might trap itself more deeply. If it is counted, then by r²SCAN's own states, at +1, 0 and −1, the metastable (+1/0) lies 0.72 eV below the conduction-band bottom. At a charge of 0 the search for a trapped electron found one that is bound by 1.11 eV, but only 24% of it lies on its leading atom. The distortion that traps the electron costs 1.34 eV, so that its light would peak at 1.12 eV."], "on_the_method": {"known_error": "Twenty donors' levels were 0.15 eV from measured ones on average, but the seven deeper than 0.1 eV were 0.4 off and the worst 1.4; formation energies were 0.5 eV off for Schottky and Frenkel pairs, nearly all in halides, and a like calculation of neutral oxygen vacancies was 0.8 eV off."}}, "run_times": {"this_property": ["Our DFT code, r²SCAN single point (22 atoms, 36 k-points): 19 s on 4 vCPUs (AMD EPYC).", "Our DFT code, HSE06 single point with band energies (22 atoms, 36 k-points, bands at 2 k-points): 2.7 min on 16 vCPUs (AMD EPYC).", "Our DFT code, r²SCAN single point with band energies (22 atoms, 64 k-points, bands at 4 k-points): 25 s on 4 vCPUs (AMD EPYC).", "Our DFT code, r²SCAN DFPT Γ-point phonons, permittivity and Born charges with their ground state (22 atoms, 48 k-points, further k-points of its own for the field's response): 2.1 min on 16 vCPUs (AMD EPYC).", "pydefect, finite-size charge corrections, 19 runs: 2 to 4 s each on 4 vCPUs, summing to 57 s.", "Its runs, timed or not, include those on the perfect crystal, and any on an element, but not those behind its hull of competing phases."]}}